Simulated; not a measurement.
{"material": "amorphous La₂O₃", "defect": "Y in place of La", "method": "These results are calculated by density functional theory, in the hybrid HSE06 unless a key names another functional. The film is modelled by 6 periodic cells, with no surface, which were chosen from 9 for a low energy and a wide gap. First the learned potential PET-MAD-S 1.6 quenched them from the melt at about 400 K/ps, with springs to keep hot anions from pairing. r²SCAN then aged each by keeping whichever of over 100 local disturbances lowered it, and r²SCAN+rVV10 relaxed it to zero stress. Plain r²SCAN then relaxed its atoms once more. Each site is a random La atom of a cell. The film only relaxes about the defect, and isn't melted or annealed with it, so an impurity that was there during growth may be bonded otherwise. Our plane-wave PAW DFT code relaxed each charge at fixed volume and spin, first in r²SCAN (500 eV) from distorted starts and from the neighbouring charges' structures, and then in HSE06 (450 eV) from the best of those, at Γ. Spin–orbit coupling and zero-point motion are left out. Charged cells have Kumagai and Oba's correction, and vertical levels that of Gake et al., both in our own code, with the film's dielectric constants from perturbation theory in r²SCAN, at Γ in one to three of its cells.", "known_error": "In our tests, mostly on vacancies, H and main-group guests in oxides and nitrides, a site's thermodynamic level in HSE06 moved by 0.05 eV in VASP at the same structures (root mean square), by 0.2 in a cell four times as large, and by 0.2 with 60% more starts, which moved a mean of six sites by 0.1. Most hardly moved, and a few by 1 eV or more. Those starts moved HSE06's vertical levels by 0.4 eV, and formation energies in both HSE06 and r²SCAN by 0.2, apart from two sites in Si₃N₄. Where we compared them, HSE06's gaps of such cells lay from about 1.5 eV under measured ones (SiO₂ and AlN) to about 1 over (Nb₂O₅), so whether a level near an edge is in a real film's gap isn't settled.", "check_against_measurements": "In HSE06, eleven vertical levels in amorphous oxides were 0.9 eV from measured absorption, photoemission and detrapping energies (root mean square), which misses our bar of 0.6, though an absorption also has the attraction that these leave out. The error in a change was 1.2 eV, against 2.1 for predicting none. HSE06's thermodynamic levels in two silicate glasses failed against redox potentials in melts: under 80% of pairs were in order, and changes were worse than predicting none. A melt compensates each charge and these cells don't, and the errors follow the defect's charge, by about 1 eV for each unit.", "definitions": "A level is the Fermi level at which two relaxed charges are equal in energy, whatever barrier lies between them. A vertical level keeps the atoms of its first charge, and has no attraction between electron and hole. Each method's edges are its own highest filled and lowest empty levels of the same cell with nothing added. They can be tail states, and they and the film's own traps can lie on the miscoordinated atoms that a fast quench leaves. U is the level at which a charge gains an electron less that at which it loses one. It is given only at sites where every carrier is on or beside the defect, and the spin on the Y changes in both steps with no bond between anions made or broken, so its mean needn't be the difference of the mean levels. A carrier counts as spread if under about half of it lies in a sphere of 15 atoms' volume. So small a cell can't hold a shallow, hydrogen-like state. A state with no unpaired electron is spin-restricted. Each method has its own state of each charge, which is the lowest that it found, except that one with a spread carrier has to be 0.7 eV lower to count, and one with a carrier trapped elsewhere 0.5 eV. Charges that weren't tried can be lower, as the film itself can trap further carriers. A bond is any contact within 0.45 Å of the covalent radii's sum that no third atom bridges at over 80°. Formation energies have the Fermi level at the method's own valence edge, and exchange atoms with hcp Y and double hcp La. They leave out what the glass itself gained, where undoing the defect shows a gain. If the Y held all the change, its formal valence would be the charge plus 3. An atom's spin or share is that in its Voronoi cell.", "charges_tried": ["+1", "0", "−1"], "site": "6 of 6", "place_angstrom": [9.02, 0.75, 11.76], "bonds_of_the_La_that_was_there_in_r2scan": "O at 2.34, O at 2.35, O at 2.37, O at 2.41, O at 2.42, O at 2.72 Å", "the_host_cells_atoms_by_number_of_bonds_in_r2scan": {"La": {"5": 3, "6": 23, "7": 14, "8": 2}, "O": {"3": 3, "4": 44, "5": 16}}, "structure_before_relaxing_made_from_the_r2scan_host": {"lattice_angstrom": [[11.763, 0.133, 0.508], [0.148, 12.619, -0.641], [0.507, -0.644, 12.442]], "positions_angstrom": {"La1": [4.9, 6.65, 0.11], "La2": [3.25, 6.05, 3.95], "La3": [11.26, 0.66, 9.32], "La4": [10.27, 8.8, 2.62], "La5": [2.39, 3.33, 6.77], "La6": [8.41, 4.09, 10.87], "La7": [2.24, -0.14, 11.68], "La8": [8.56, 5.63, 2.0], "La9": [11.44, 1.19, 5.77], "La10": [11.15, 10.33, 11.17], "La11": [7.39, 9.09, 0.15], "La12": [10.57, 4.49, 8.13], "La13": [5.77, 4.69, 7.75], "La14": [5.37, 11.52, 13.13], "La15": [5.88, 3.0, 1.33], "La16": [10.83, 2.67, 1.48], "La17": [8.22, 11.24, 5.18], "La18": [4.63, 0.29, 8.05], "La19": [3.09, 0.0, 4.68], "La20": [10.42, 10.08, 7.62], "La21": [5.29, 2.91, 4.64], "La22": [7.67, 7.21, 9.2], "La23": [2.41, 2.78, 2.23], "La24": [2.46, 9.59, 0.31], "La25": [1.73, 9.49, 4.25], "La26": [8.2, 12.56, 1.99], "La27": [4.46, 2.84, 10.71], "La28": [0.79, 7.15, 7.1], "La29": [11.17, 6.83, 11.3], "La30": [8.42, 7.64, 5.76], "La31": [1.03, 3.37, 10.28], "La32": [7.15, 10.84, 9.11], "La33": [8.69, 2.94, 4.54], "La34": [11.38, 5.59, 4.7], "La35": [5.13, 8.79, 6.54], "La36": [3.19, 6.36, 9.71], "La37": [1.31, 6.09, 0.81], "La38": [11.7, 11.97, 2.15], "La39": [7.97, 1.79, 7.76], "La40": [2.54, 10.24, 7.99], "La41": [5.28, 9.07, 2.79], "O42": [1.47, 4.91, 2.9], "O43": [10.33, 1.34, 3.71], "O44": [7.55, 0.8, 4.77], "O45": [3.27, 7.17, 1.8], "O46": [4.41, 1.22, 3.04], "O47": [1.11, 7.24, 4.57], "O48": [9.79, 9.48, 5.41], "O49": [9.73, 9.42, 0.28], "O50": [0.74, 4.85, 6.16], "O51": [6.69, 0.79, 0.65], "O52": [1.86, 7.25, 11.5], "O53": [3.02, 7.94, 7.86], "O54": [6.02, 2.31, 9.01], "O55": [9.95, 2.95, 6.5], "O56": [3.56, 10.74, 2.41], "O57": [0.97, 1.09, 1.41], "O58": [6.95, 3.37, 6.25], "O59": [11.13, 8.57, 9.47], "O60": [6.77, 7.31, 1.73], "O61": [8.06, 9.31, 7.71], "O62": [3.36, 11.28, 6.01], "O63": [6.32, 3.8, 12.03], "O64": [1.75, 2.03, 4.67], "O65": [10.68, 6.77, 1.2], "O66": [4.11, 1.57, 6.24], "O67": [8.5, 3.43, 0.53], "O68": [10.13, 4.22, 3.13], "O69": [8.18, 4.81, 8.68], "O70": [12.67, 11.51, 9.62], "O71": [6.72, 9.39, 4.86], "O72": [3.74, 2.07, 0.28], "O73": [3.93, 10.87, 11.56], "O74": [0.88, 9.51, 6.49], "O75": [3.46, 4.86, 11.63], "O76": [0.66, 9.4, 2.09], "O77": [10.22, 12.44, 6.68], "O78": [3.91, 8.33, 4.59], "O79": [7.13, 3.88, 3.13], "O80": [4.99, 10.53, 8.24], "O81": [4.28, 4.15, 2.76], "O82": [9.38, 6.87, 3.82], "O83": [7.45, 9.13, 10.51], "O84": [1.0, 11.84, 3.81], "O85": [10.2, 6.61, 6.96], "O86": [9.74, 0.25, 0.97], "O87": [6.65, 10.83, 1.75], "O88": [8.63, 6.46, 11.32], "O89": [9.62, 11.54, 9.63], "O90": [4.85, 8.98, 0.29], "O91": [0.86, 3.81, 0.19], "O92": [3.5, 4.12, 8.79], "O93": [6.42, 6.92, 7.04], "O94": [0.72, 11.12, -0.45], "O95": [9.54, 11.03, 2.99], "O96": [9.22, 2.01, 9.71], "O97": [11.63, 1.48, 11.48], "O98": [3.16, 1.04, 9.76], "O99": [0.98, 5.73, 9.03], "O100": [10.74, 4.51, 10.67], "O101": [6.94, -0.33, 7.74], "O102": [5.66, 6.17, 9.94], "O103": [4.16, 4.63, 5.79], "O104": [12.28, 2.61, 8.56], "Y105": [9.02, 0.75, 11.76]}}, "gap_in_hse06_ev": 4.62, "gap_in_r2scan_ev": 3.64, "levels": [{"charges": "+1/0", "above_valence_edge_in_hse06_ev": 0.89, "below_conduction_edge_in_hse06_ev": 3.73, "above_valence_edge_in_r2scan_ev": 0.23, "notes_on_hse06": ["Here a carrier lies mainly on the film's atoms beyond the defect's first neighbours at charge +1, in a trap that the film has anyway or that the defect made."]}, {"charges": "0/−1", "above_valence_edge_in_hse06_ev": 4.22, "below_conduction_edge_in_hse06_ev": 0.4, "above_valence_edge_in_r2scan_ev": 3.5}], "states_in_hse06": [{"charge": "+1", "unpaired_electrons": 1, "carriers": "some trapped elsewhere in the film", "lowest_of_the_charges_tried_at_fermi_levels": "below 0.89 eV", "formation_energy_in_r2scan_ev": -1.01, "correction_included_in_hse06_ev": -0.01, "bonds_of_the_added_Y": "O at 2.19, O at 2.21, O at 2.26, O at 2.26, O at 2.28, O at 2.68 Å", "atoms_with_most_spin": [{"atom": "O90", "spin": 0.68, "from_the_added_atom_angstrom": 6.7, "bonds": "La at 2.40, La at 2.46, La at 2.59, La at 2.80 Å"}, {"atom": "O45", "spin": 0.32, "from_the_added_atom_angstrom": 8.2, "bonds": "La at 2.44, La at 2.61, La at 2.68, La at 2.75, La at 2.85 Å"}], "other_minima": [{"uncorrected_energy_over_this_in_hse06_ev": 0.44, "unpaired_electrons": 1}, {"uncorrected_energy_over_this_in_hse06_ev": 0.59, "unpaired_electrons": 1, "carriers": "on or beside the defect"}], "unpaired_electrons_tried_in_either_method": [1], "starts": {"HSE06": 3, "r²SCAN": 9}, "largest_force_ev_per_angstrom": 0.038, "relaxed_positions_of_atoms_that_moved_over_0.15_angstrom": {"La1": [4.98, 6.51, 0.01], "O45": [3.45, 7.39, 1.69], "O83": [7.25, 9.04, 10.55], "O87": [6.6, 10.79, 1.59], "O89": [9.56, 11.58, 9.81], "O90": [4.67, 8.87, 0.31], "O96": [9.06, 1.86, 9.93]}}, {"charge": "0", "unpaired_electrons": 0, "lowest_of_the_charges_tried_at_fermi_levels": "above 0.89 eV and below 4.22 eV", "formation_energy_in_r2scan_ev": -0.78, "bonds_of_the_added_Y": "O at 2.21, O at 2.22, O at 2.25, O at 2.26, O at 2.29, O at 2.62 Å", "unpaired_electrons_tried_in_either_method": [0], "starts": {"HSE06": 1, "r²SCAN": 8}, "largest_force_ev_per_angstrom": 0.021, "relaxed_positions_of_atoms_that_moved_over_0.15_angstrom": {"O89": [9.58, 11.61, 9.8], "O96": [9.05, 1.89, 9.93]}}, {"charge": "−1", "unpaired_electrons": 1, "carriers": "on or beside the defect", "lowest_of_the_charges_tried_at_fermi_levels": "above 4.22 eV", "formation_energy_in_r2scan_ev": 2.72, "correction_included_in_hse06_ev": 0.13, "bonds_of_the_added_Y": "O at 2.20, O at 2.24, O at 2.27, O at 2.29, O at 2.30 Å", "atoms_with_most_spin": [{"atom": "La32", "spin": 0.23, "from_the_added_atom_angstrom": 3.7, "bonds": "O at 2.23, O at 2.31, O at 2.34, O at 2.53, O at 2.68 Å"}, {"atom": "Y105", "spin": 0.22}, {"atom": "O51", "spin": 0.1, "from_the_added_atom_angstrom": 2.2, "bonds": "Y at 2.20, La at 2.38, La at 2.41, La at 2.42 Å"}], "other_minima": [{"uncorrected_energy_over_this_in_hse06_ev": -0.13, "unpaired_electrons": 1, "carriers": "some trapped elsewhere in the film"}], "unpaired_electrons_tried_in_either_method": [1], "starts": {"HSE06": 2, "r²SCAN": 8}, "largest_force_ev_per_angstrom": 0.052, "relaxed_positions_of_atoms_that_moved_over_0.15_angstrom": {"La3": [11.19, 0.71, 9.48], "O51": [6.73, 0.86, 0.89], "O54": [5.94, 2.44, 8.82], "O67": [8.49, 3.29, 0.46], "O86": [9.65, 0.33, 0.84], "O89": [9.58, 11.61, 9.76], "O96": [9.15, 1.92, 9.92], "O97": [11.9, 1.52, 11.5], "Y105": [8.78, 0.66, 11.81]}}]}